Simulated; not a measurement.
{"formula": "HfS3", "space_group": "Cmcm", "property": "point defect", "of": {"defect": "Br on S's site", "site": ["S", "4c", 0, 0.7239, 0.25]}, "method": {"name": "r²SCAN+rVV10 supercell at one k-point, searched from several starting structures in PBEsol, corrected for its size, and set against HSE06's band edges", "program": "VASP 6.6.1, with our DFT code for the band edges and the permittivity, and pydefect 0.10.1 for the correction"}, "notes": ["Charges from +1 to −3 were calculated, in a supercell of 48 atoms whose images lie 10.1 Å apart. There, at one mean-value k-point, away from Γ, VASP relaxed 20 defect structures with PBEsol, and then, with r²SCAN+rVV10, the best at each charge that the defect held. A relaxation stops, often at its first step in the second functional, once it is predicted to gain under 4 meV more in the first or 8 meV in the second, and that gain is counted. One that runs out of steps may have up to 50 meV left. The size correction (after Kumagai and Oba) uses a static permittivity of 5.5 to 14.3 by axis. Of two sites it is on the one that is lowest at a charge of +1, by 0.52 eV in PBEsol. Its other charges were started only there, and on another site its levels may differ.", "Br₂ is taken as no richer than at 1000 K and 1 bar, and all else is at 0 K.", "The remaining notes are on the crystal's structure and ground state.", "The gap in r²SCAN+rVV10 is typically 20 to 30% too narrow, by our tests."], "caution": "Some of these results are doubtful; see the notes after them.", "structure": {"cell": {"a": 5.1, "b": 18.193, "c": 3.596}, "sites": [["Hf", "4c", 0, 0.1742, 0.25], ["S", "4c", 0, 0.7239, 0.25], ["S", "8g", 0.2042, 0.9111, 0.25]], "relaxed_in": "r²SCAN+rVV10", "starting_structure": "a calculated one from the Alexandria database"}, "values": {"host_band_gap_eV": 1.79, "stable_charges": [1, -1, -3], "transition_levels": [{"charges": "+1/-1", "above_valence_band_eV": 1.28, "below_conduction_band_eV": 0.51}, {"charges": "-1/-3", "above_valence_band_eV": 1.76, "below_conduction_band_eV": 0.03}], "formation_energy_with_fermi_level_at_valence_band_top_eV": {"+1": 0.51, "0": 2.1, "-1": 3.08, "-2": 5.02, "-3": 6.6}, "formation_energy_with_fermi_level_in_mid_gap_eV": 1.41, "growth_for_these_energies": {"favours_the_defect": "most", "chemical_potentials_from_elements_at_0_K_eV": {"Br": -1.08, "S": -0.12}, "in_equilibrium_with": ["Br₂ gas at 1000 K and 1 bar", "solid HfS₂ from the Materials Project"]}}, "ground_state": {"method": "r²SCAN+rVV10", "program": "our DFT code", "energy_above_hull_meV_per_atom": 8, "magnetic_order": "none"}, "notes_on_the_results": {"notes": ["Aligned by the mean electrostatic potential, HSE06's valence-band top lies 0.35 eV below r²SCAN+rVV10's, and its conduction-band bottom 0.20 eV above r²SCAN+rVV10's, whose gap is 1.25 eV with the supercell's settings. These values leave out spin–orbit coupling, which hardly changes the ground state's gap. Unless it is said below, a deep level stays put while those edges move, so its depth changes by that edge's shift.", "The level (+1/−1) takes more than one electron at once (negative U), and there the charge 0 lies 0.31 eV higher. The level (−1/−3) takes more than one electron at once (negative U), and there the charge −2 lies 0.18 eV higher.", "At a charge of +1, it has 4 Hf at 2.75 to 2.83 Å and 6 S at 3.26 to 3.35 Å, where S had 4 Hf at 2.58 to 2.71 Å and 6 S at 3.26 to 3.40 Å. At a charge of −1, it has 4 Hf at 2.78 to 2.85 Å and 8 S at 3.24 to 3.39 Å, where S had 4 Hf at 2.58 to 2.71 Å and 8 S at 3.26 to 3.40 Å. At a charge of −3, it has 4 Hf at 2.73 to 2.90 Å and 6 S at 3.20 to 3.26 Å, where S had 4 Hf at 2.58 to 2.71 Å and 6 S at 3.26 to 3.40 Å.", "At a charge of −1 the defect can capture a hole from the valence-band top, which frees 0.97 eV. Its luminescence isn't settled, since with the atoms held the charge of 0 didn't stay on the defect, so these numbers are only for information. The atoms then move, by 3.2 amu^½ Å in mass-weighted distance, and give 0.54 eV to phonons, so the emission peaks at 0.44 eV. Of that relaxation, 0.02 eV is the correction for the cell's size, mostly for the ions' polarisation beyond it. The motion and its forces are only those within the cell. By the forces that set off that motion, the phonons' mean energy is 24 meV, and so the Huang–Rhys factor is 22. That makes the band 0.27 eV wide at half its height in the cold, and 0.41 eV at 300 K. The two states' parabolas cross 0.09 eV up, which is the classical barrier to capture without light. Any error in HSE06's gap passes into these energies. This capture is at the level (0/−1), 0.97 eV above the valence-band top and 0.82 eV below the conduction-band bottom. That isn't among the levels above, since the state at a charge of 0 misses being stable by 0.31 eV where it comes nearest. In that state, with one unpaired electron and 60% of the atoms' spin on three S, it has 4 Hf at 2.76 to 2.84 Å and 5 S at 3.26 to 3.35 Å, where S had 4 Hf at 2.58 to 2.71 Å and 5 S at 3.26 to 3.40 Å.", "That near the conduction-band bottom, and at so high a charge, (−1/−3) may not lie in the gap at all, given the error of the correction for the cell's size.", "The level (−1/−3) lies inside r²SCAN's own conduction band, and would leave the gap if it moved with that edge to HSE06's. Only the nearest neighbours are listed, so longer bonds may be left out.", "The remaining notes are on the crystal's structure and ground state.", "The crystal lies 8 meV per atom above another structure of this formula, one from the Materials Project in space group P2_1/m."], "on_the_method": {"known_error": "Twenty donors' levels were 0.15 eV from measured ones on average, but the seven deeper than 0.1 eV were 0.4 off and the worst 1.4; formation energies were 0.5 eV off for Schottky and Frenkel pairs, nearly all in halides, and a like calculation of neutral oxygen vacancies was 0.8 eV off."}}, "run_times": {"this_property": ["Our DFT code, r²SCAN single point, 2 runs (8 atoms): 8 s (60 k-points) and 10 s (224 k-points) on 4 vCPUs (AMD EPYC).", "Our DFT code, r²SCAN single point with band energies, 2 runs (8 atoms, 60 k-points): 6 s (bands at 4 k-points) and 10 s (bands at 68 k-points) on 4 vCPUs (AMD EPYC).", "Our DFT code, HSE06 single point with band energies (8 atoms, 96 k-points, bands at 1 k-point): 47 s on 16 vCPUs (AMD EPYC).", "Our DFT code, r²SCAN single point with band energies (8 atoms, 140 k-points, bands at 4 k-points): 5 s on 4 vCPUs (AMD EPYC).", "Our DFT code, r²SCAN DFPT Γ-point phonons, permittivity and Born charges with their ground state (8 atoms, 140 k-points, 480-point k-mesh for the density and further k-points of its own for the field's response): 55 s on 16 vCPUs (AMD EPYC).", "pydefect, finite-size charge corrections, 22 runs: 2 to 3 s each on 4 vCPUs (AMD EPYC), summing to 60 s.", "Its runs, timed or not, include those on the perfect crystal, and any on an element, but not those behind its hull of competing phases."]}}